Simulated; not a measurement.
{"step": "CHCHC* → C2H2* + C*", "face": "Pt(111)", "about": "Part of a network of reactions for the thermal atomic layer deposition of Pt on itself. The slab was cut from the crystal at rev-vdW-DF2's lattice (a = 3.954 Å), and is 6.8 Å thick, with its lowest 50% of atoms held. In rev-vdW-DF2's tests of this slab with Cl, CO and an adatom, a finer k-mesh than the energies' moved an energy of adsorption by up to 0.02 eV (1.5%), a wider cell (where the site was the same) by 0.03 eV (1.7%), and more held layers by 0.04 eV (2.7%), where the percentages are of those energies' mean size.", "method": "Plane-wave PAW DFT in our DFT code. rev-vdW-DF2 made the structures and vibrations, from starts that learned potentials proposed, and r²SCAN+rVV10, optB88-vdW and RPBE are single points on those structures. optB88-vdW is close kin to rev-vdW-DF2, so their agreement shows little, and RPBE has no dispersion, so it binds large fragments too weakly. A star marks what is adsorbed. Each fragment is alone in its cell on a clean face, where a film that grows is crowded and rough. Energies are electronic, with no zero-point energy unless they say so. The slab is Pt76, with its lowest 38 atoms held, in a cell of 1.29 nm² by 22.5 Å, with a dipole correction. Its k-mesh is 2×2 shifted for structures and 3×3 shifted for energies, which are extrapolated from a Gaussian smearing of 0.2 eV. Each energy had a search for lower electronic states. rev-vdW-DF2's also tested for a magnet, and the other methods have spin only where it found one. Wavenumbers are with the slab held still, so by the reduced mass the stretch of a bond to one of its atoms is too low, by up to about half where that atom is much the lighter. Reactants and products are each at their lowest found, and apart, from runs that aren't among those timed here. Atoms count as bonded within 1.22 times the sum of their covalent radii plus 0.1 Å, and hollows of different stacking aren't told apart.", "search": "The learned potential PET-MAD began 18 scans and 40 guesses with the bonds half made, and refined the lowest, which it also tried at 24 other places. Another learned potential climbed from 32 copies of the lowest tops. DFT tried 3 of the lowest paths, and a lower one may exist. Moves between sites and conformers are taken to be faster than the step. One calculator jumped between all these structures, which is the likely cause of any warning on its trajectory's energy.", "known_errors": ["Against 15 barriers of small molecules on Ru, Rh, Ir and NiAl, derived from measurements (three are those of functionals that match molecular beams, one of them RPBE), the mean absolute error was 0.41 eV (46% of the mean size) in rev-vdW-DF2, 0.50 (55%) in r²SCAN+rVV10, 0.35 (39%) in optB88-vdW and 0.16 (18%) in RPBE. On average rev-vdW-DF2 put the 7 from the gas 0.56 eV (77%) too low, the 5 splittings on the surface 0.29 eV (31%) too low and the 3 recombinations 0.28 eV (22%) too high. In rev-vdW-DF2, 29 differences between them of over 0.2 eV (0.87 on average) were 58% off, and 86% had the right sign. So rev-vdW-DF2 missed our pass mark (0.2 eV and 25%, with differences under 50% off and 85% right in sign). RPBE met it. Trends between faces are barely tested. No measured case had a halogen, a precursor or a large ligand, or was on Mo or a silicide.", "A random 162 steps were searched again on PET-MAD alone, about three times as hard and from another seed. In rev-vdW-DF2 its top was over 0.1 eV lower (about 14% of a typical barrier) in 24, and that much higher in 11. Only 10 of the lower ones were converged saddles that lead to the products, and those were at most 0.5 eV lower.", "As a test of the program alone, VASP made r²SCAN+rVV10 single points on the same structures for 1099 steps of smaller fragments without spin. Its barriers differed from our DFT code's by a mean 0.004 eV (0.6% of their mean size), and by at most 0.03."], "outcome": "The top is a saddle that was converged on DFT's forces, with a negative curvature along its mode. DFT relaxations from its two sides gave the structures before and after it. Those could stop at 0.05 eV/Å, so either may be a shelf and no true minimum.", "top_above_the_reactants_eV": {"rev-vdW-DF2": 1.31, "r²SCAN+rVV10": 1.37, "optB88-vdW": 1.28, "RPBE": 1.3, "range": "0.09 eV, 7% of their mean size (0.09 eV without RPBE)"}, "reaction_energy_eV": {"rev-vdW-DF2": -0.11, "r²SCAN+rVV10": -0.22, "optB88-vdW": -0.08, "RPBE": -0.05, "range": "0.17 eV, 148% of their mean size (0.14 eV without RPBE)", "signs": "agree"}, "rates": {"about": "By transition-state theory, at kT/h over the highest in free energy of the top and the two sides, with no tunnelling, diffusion or count of equivalent paths. Where two fragments meet, a constant is per site, and is to be multiplied by both coverages. The adsorbate's atoms vibrate harmonically on a rigid slab, with imaginary modes and those under 50 cm⁻¹ raised to that, which understates the entropy of what is loosely bound.", "°C": [200, 300, 400], "forward": {"rev-vdW-DF2_zero_point_change_to_the_top_eV": -0.08, "rev-vdW-DF2_prefactor_over_the_top_at_300_°C_per_s": "1.1e+13", "log10_rate_constant_per_s": {"rev-vdW-DF2": [-0.1, 2.3, 3.9], "r²SCAN+rVV10": [-0.7, 1.8, 3.5], "optB88-vdW": [0.2, 2.5, 4.1], "RPBE": [0.0, 2.3, 4.0], "range": [0.9, 0.7, 0.6], "range_without_RPBE": [0.9, 0.7, 0.6]}}, "backward": {"rev-vdW-DF2_zero_point_change_to_the_top_eV": -0.04, "rev-vdW-DF2_prefactor_over_the_top_at_300_°C_per_s": "1.1e+13", "log10_rate_constant_per_s": {"rev-vdW-DF2": [-1.6, 1.0, 2.8], "r²SCAN+rVV10": [-3.5, -0.6, 1.5], "optB88-vdW": [-1.1, 1.4, 3.2], "RPBE": [-1.0, 1.5, 3.3], "range": [2.5, 2.1, 1.8], "range_without_RPBE": [2.4, 2.0, 1.7]}}}, "in_rev-vdW-DF2": {"apart": {"CHCHC*": "C to 3 Pt; C to 1 Pt; C to 2 Pt", "C2H2*": "C to 2 Pt (×2)", "C*": "C to 3 Pt"}, "along_the_path": {"before": {"eV_against_the_top_on_the_structures_mesh": -1.31, "parting_C1–C2_Å": 1.43, "bonded": "C to 3 Pt; C to 1 Pt; C to 2 Pt"}, "top": {"eV_against_the_top_on_the_structures_mesh": 0.0, "parting_C1–C2_Å": 2.11, "bonded": "C to 3 Pt; C to 1 Pt (×2)"}, "after": {"eV_against_the_top_on_the_structures_mesh": -1.04, "parting_C1–C2_Å": 3.19, "bonded": "C to 3 Pt; C to 2 Pt (×2)"}}, "at_the_top": {"bonds_to_the_slab_Å": {"C1–Pt(s)": [1.91, 1.91, 1.98], "C2–Pt(s)": [2.08], "C4–Pt(s)": [1.99]}, "own_bonds_Å": {"C2–H3": 1.09, "C2–C4": 1.35, "C4–H5": 1.1}, "bader_charge_e": -0.25, "bader_charges_e": {"C1": -0.24, "C2": -0.12, "H3": 0.1, "C4": -0.08, "H5": 0.09}, "work_function_eV": {"clean": 5.95, "with_it": 5.47}, "d_band_centre_of_the_bonded_atoms_when_clean_eV": -2.18, "largest_move_of_a_slab_atom_Å": 0.25, "wavenumbers_cm-1": "314i 181 293 352 481 540 595 639 659 766 959 1087 1371 3038 3097", "structure_Å": "C1 0.00 0.00 0.83; C2 -1.47 0.89 2.05; H3 -0.96 1.32 2.92; C4 -2.60 0.16 2.00; H5 -3.21 -0.14 2.86; Pt(s) -0.64 -1.62 0.05; Pt(s) -1.03 1.53 0.12; Pt(s) 1.77 0.25 0.15; Pt(s) -3.19 -0.33 0.17"}}, "run_times": ["a search for a fragment's poses with the learned potential PET-MAD (81 atoms): 451 s on 16 vCPUs (AMD EPYC).", "a search for a step's saddles with the learned potential PET-MAD (81 atoms): 401 s on 16 vCPUs (AMD EPYC).", "rev-vdW-DF2 search for a saddle and its ends in our DFT code, with the learned potential PET-MAD choosing the steps (81 atoms): 1,065 s on 16 vCPUs (AMD EPYC).", "rev-vdW-DF2 relaxation of a slab in our DFT code (76 atoms): 85 s on 16 vCPUs (Intel Xeon).", "rev-vdW-DF2 single point on a slab in our DFT code, with a search for lower electronic states, 3 runs (76 to 81 atoms): 46 to 547 s each on 16 vCPUs (AMD EPYC, Intel Xeon).", "r²SCAN+rVV10 single point on a slab in our DFT code, with a search for lower electronic states, 2 runs (76 to 81 atoms): 208 to 297 s each on 16 vCPUs (AMD EPYC).", "optB88-vdW single point on a slab in our DFT code, with a search for lower electronic states, 2 runs (76 to 81 atoms): 71 to 310 s each on 16 vCPUs (AMD EPYC, Intel Xeon).", "RPBE single point on a slab in our DFT code, with a search for lower electronic states, 2 runs (76 to 81 atoms): 77 to 78 s each on 16 vCPUs (AMD EPYC).", "searches for saddles and their ends with a learned potential, and not DFT (81 atoms): 25 s on one shared H100.", "rev-vdW-DF2 force constants of an adsorbate by finite differences in our DFT code (81 atoms): 805 s on 16 vCPUs (AMD EPYC)."]}